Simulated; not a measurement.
{"formula": "C22H17P", "space_group": "P2_1", "property": "orbital make-up of the electronic states", "method": {"name": "r²SCAN+rVV10, with Löwdin's projections of the states", "program": "our DFT code", "known_error": "In our tests on 61 crystals, our DFT code and VASP agreed within 0.05 eV on a centre and 1 point on a share nine times in ten, but another choice of orbitals often changes a share by 10 to 60% of itself, and typically moves a centre by 0.1 eV, or by 0.3 for an early metal's d and 0.7 for a metal's p."}, "notes": ["Our DFT code projects the states on free atoms' orbitals, made orthogonal by Löwdin's method, and our own script averages over energy, so counts and shares are approximate.", "A shell's centre is the mean energy of the middle 80% of its filled states, over all its element's atoms, and its marks are the means around their 10% and 90% points. Its count includes its share of the bonds, so a formally empty shell has one too.", "Energies are from the valence-band top, and states are counted down to −12 eV, or −17 for C 2p and P 3p. A shell may have gaps between its marks, so its centre is a mean and needn't be a level. Weight in a distant band can pull a mark far out, and the centre too.", "The shares of the highest filled and the lowest empty state are means over any states that are degenerate with them. Those within 0.3 eV can differ, since a flatter band nearby can outweigh that state.", "The rest of the states lies in shells that aren't named, such as most elements' outer s, or in no orbital, as between the atoms."], "caution": "The crystal's structure or ground state is in some doubt; see the notes after the results.", "structure": {"cell": {"a": 12.01, "b": 5.655, "c": 12.446, "beta": 115.45}, "sites": [["C", "2a", 0.0178, 0, 0.3648], ["C", "2a", 0.027, 0.1976, 0.3054], ["C", "2a", 0.0319, 0.9568, 0.8734], ["C", "2a", 0.0457, 0.7462, 0.8207], ["C", "2a", 0.0971, 0.9951, 0.489], ["C", "2a", 0.1014, 0.9992, 0.9941], ["C", "2a", 0.1329, 0.5809, 0.8933], ["C", "2a", 0.1724, 0.1877, 0.5325], ["C", "2a", 0.1871, 0.833, 0.0644], ["C", "2a", 0.2028, 0.6242, 0.0132], ["C", "2a", 0.2525, 0.2322, 0.6572], ["C", "2a", 0.2607, 0.0686, 0.7456], ["C", "2a", 0.2626, 0.4316, 0.378], ["C", "2a", 0.292, 0.2524, 0.3173], ["C", "2a", 0.321, 0.442, 0.6943], ["C", "2a", 0.335, 0.6359, 0.4113], ["C", "2a", 0.3331, 0.1136, 0.865], ["C", "2a", 0.3921, 0.2771, 0.2903], ["C", "2a", 0.3944, 0.4854, 0.8139], ["C", "2a", 0.401, 0.3223, 0.9001], ["C", "2a", 0.4365, 0.6587, 0.3855], ["C", "2a", 0.4645, 0.4802, 0.3242], ["H", "2a", 0.0342, 0.589, 0.1804], ["H", "2a", 0.0467, 0.3573, 0.6766], ["H", "2a", 0.088, 0.1625, 0.0327], ["H", "2a", 0.0934, 0.849, 0.5438], ["H", "2a", 0.1464, 0.4166, 0.8559], ["H", "2a", 0.2083, 0.9057, 0.721], ["H", "2a", 0.2416, 0.8631, 0.1587], ["H", "2a", 0.2357, 0.0942, 0.2915], ["H", "2a", 0.2694, 0.4939, 0.0676], ["H", "2a", 0.3121, 0.7779, 0.457], ["H", "2a", 0.3152, 0.5737, 0.6287], ["H", "2a", 0.3342, 0.9866, 0.9309], ["H", "2a", 0.4136, 0.1367, 0.2428], ["H", "2a", 0.4447, 0.6507, 0.8401], ["H", "2a", 0.4559, 0.361, 0.9933], ["H", "2a", 0.4575, 1.0004, 0.6973], ["H", "2a", 0.493, 0.8167, 0.413], ["P", "2a", 0.1304, 0.4029, 0.4133]], "relaxed_in": "r²SCAN+rVV10", "starting_structure": "a measured one from the Crystallography Open Database"}, "values": {"filled_shells": {"C 2p": {"electrons_per_atom": 3.1, "centre_eV": -5.46, "lower_mark_eV": -11.6, "upper_mark_eV": -1.5}, "H 1s": {"electrons_per_atom": 0.7, "centre_eV": -6.2, "lower_mark_eV": -10.1, "upper_mark_eV": -3.5}, "P 3p": {"electrons_per_atom": 2.9, "centre_eV": -3.46, "lower_mark_eV": -10.0, "upper_mark_eV": -0.8}}, "shares_within_0.3_eV_of_the_valence_band_top_percent": {"C 2p": 98, "the rest": 1}, "shares_within_0.3_eV_of_the_conduction_band_bottom_percent": {"C 2p": 87, "P 3p": 4, "H 1s": 1, "the rest": 8}, "shares_of_the_highest_filled_state_percent": {"C 2p": 99, "the rest": 1}, "shares_of_the_lowest_empty_state_percent": {"C 2p": 88, "P 3p": 4, "H 1s": 1, "the rest": 8}}, "ground_state": {"method": "r²SCAN+rVV10", "program": "our DFT code", "energy_above_hull_meV_per_atom": 175, "magnetic_order": "none"}, "notes_on_the_results": {"notes": ["The remaining notes are on the crystal's structure and ground state.", "In our tests on crystals of molecules, so narrow a gap in r²SCAN+rVV10 was typically 25 to 40% narrower than HSE06's, which may itself be too narrow."]}, "run_times": {"this_property": ["Our DFT code, r²SCAN+rVV10 single point with density of states (80 atoms, 45 k-points, 250-point k-mesh for the density of states): 7.5 min on 16 vCPUs (Intel Xeon)."]}}